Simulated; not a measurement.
{"formula": "Ag2CdGeS4", "space_group": "Pmn2_1", "property": "dielectric response", "method": {"name": "r²SCAN perturbation theory, at 0 K", "program": "dft", "known_error": "In our tests against measurements, in r²SCAN, electronic permittivities over 5, in transition metals' compounds, were typically 16% too high (12 crystals), and static ones under 20 in those compounds were 13% off (10, mostly measured at room temperature)."}, "notes": ["In our tests on crystals that have gaps under 1.5 eV and no Pb or Bi, the electronic permittivity was up to 40% off.", "The indices and the reflectance, at normal incidence, hold well below the gap and above the vibrations, and the polarisability is by Clausius and Mossotti's relation. A single permittivity is a mean over directions, and the single index and the reflectance follow from the mean electronic permittivity. The principal indices are listed lowest first, and the birefringence is their spread.", "Tensors have x along a and y in the plane of a and b, and a Born tensor is that of the atom at its site's listed position, with a row for each direction of the field. An element's sites are numbered in the structure's order.", "The listed frequencies are harmonic, at Γ and transverse, with each degenerate set given once. Stability away from Γ wasn't calculated.", "The static permittivity is for a cell that keeps its shape, so it leaves out any part from a piezoelectric strain.", "The remaining notes are on the crystal's structure and ground state.", "r²SCAN puts Cu's and Ag's filled d levels too high, so such a compound's gap is typically 0.6 to 1.1 eV too narrow, and can close."], "values": {"static_permittivity": 9.26, "electronic_permittivity": 6.3, "ionic_permittivity": 2.96, "refractive_index": 2.51, "principal_refractive_indices": [2.462, 2.514, 2.552], "birefringence": 0.09, "reflectance_below_the_gap": 0.185, "electronic_polarisability_Å3_per_formula_unit": 28.0, "static_permittivity_tensor": [[9.66, 0, 0], [0, 8.63, 0], [0, 0, 9.49]], "electronic_permittivity_tensor": [[6.06, 0, 0], [0, 6.32, 0], [0, 0, 6.51]], "born_charges_e": [{"site": "Ag", "mean": 1.06, "tensor": [[0.93, -0.06, -0.05], [0.01, 1.15, -0.02], [0.03, 0.04, 1.09]]}, {"site": "Cd", "mean": 2.28, "tensor": [[2.52, 0, 0], [0, 1.93, 0.12], [0, -0.21, 2.39]]}, {"site": "Ge", "mean": 2.86, "tensor": [[2.92, 0, 0], [0, 2.6, -0.04], [0, 0.08, 3.07]]}, {"site": "S1", "mean": -1.82, "tensor": [[-1.1, 0, 0], [0, -2.3, -0.65], [0, -0.57, -2.05]]}, {"site": "S2", "mean": -1.81, "tensor": [[-1.12, 0, 0], [0, -1.5, 0.32], [0, 0.38, -2.8]]}, {"site": "S3", "mean": -1.82, "tensor": [[-2.55, -0.29, 0.22], [-0.25, -1.51, 0.24], [0.28, 0.19, -1.39]]}], "infrared_active_frequencies_cm-1": [36, 37, 45, 48, 50, 61, 68, 70, 73, 79, 91, 125, 130, 136, 142, 155, 201, 221, 222, 232, 239, 253, 255, 259, 265, 268, 273, 281, 355, 355, 357, 371, 377, 379, 385], "permittivity_that_each_adds": [0.07, 0.01, 0.0, 0.02, 0.01, 0.0, 0.02, 0.01, 0.0, 0.04, 0.06, 0.27, 0.48, 0.19, 0.06, 0.0, 0.1, 0.18, 0.0, 0.0, 0.25, 0.23, 0.02, 0.09, 0.01, 0.08, 0.08, 0.01, 0.0, 0.01, 0.26, 0.11, 0.14, 0.04, 0.14], "other_optical_frequencies_cm-1": [29, 42, 46, 66, 137, 177, 220, 239, 260, 365], "highest_polar_longitudinal_frequency_cm-1": 402}, "structure": {"cell": {"a": 7.785, "b": 7.102, "c": 6.654}, "sites": [["Ag", "4b", 0.2411, 0.1729, 0], ["Cd", "2a", 0, 0.3583, 0.4805], ["Ge", "2a", 0, 0.6739, 0.9847], ["S", "2a", 0, 0.3818, 0.8652], ["S", "2a", 0, 0.6802, 0.3191], ["S", "4b", 0.2318, 0.8313, 0.8779]], "relaxed_in": "r²SCAN", "starting_structure": "a calculated one from the Materials Project"}, "ground_state": {"method": "r²SCAN", "program": "dft", "energy_above_hull_meV_per_atom": 0, "magnetic_order": "none"}, "notes_on_the_results": {"notes": ["Of the 2.96 that the ions add to the mean permittivity, 0.48 comes from the vibration at 130 cm⁻¹ (kinetic energy 29% S, 28% Cd, 25% Ge and 18% Ag), 0.27 from that at 125 cm⁻¹ (40% Ge, 25% Ag, 23% S and 13% Cd) and 0.26 from that at 357 cm⁻¹ (70% S and 30% Ge). The polar vibrations' mean frequency, weighted by what each adds and taken over inverse squares, is 166 cm⁻¹. That leaves out those under 50 cm⁻¹, which together add only 0.10.", "The lowest optical vibration's kinetic energy is 87% Ag and 13% S, and the highest one's 68% S and 32% Ge."]}, "run_times": {"this_property": ["r²SCAN DFPT Γ-point phonons, permittivity and Born charges with their ground state (16 atoms, 72 k-points, 10×10×10 k-mesh for the field's response in a reduced basis): 13 min on 16 vCPUs (AMD EPYC)."]}}